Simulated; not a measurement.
{"formula": "Sc3RuGa3Si2", "space_group": "P-62m", "property": "orbital make-up of the electronic states", "method": {"name": "r²SCAN, with Löwdin's projections of the states", "program": "our DFT code", "known_error": "In our tests on 61 crystals, our DFT code and VASP agreed within 0.05 eV on a centre and 1 point on a share nine times in ten, but another choice of orbitals often changes a share by 10 to 60% of itself, and typically moves a centre by 0.1 eV, or by 0.3 for an early metal's d and 0.7 for a metal's p."}, "notes": ["Our DFT code projects the states on free atoms' orbitals, made orthogonal by Löwdin's method, and our own script averages over energy, so counts and shares are approximate.", "A shell's centre is the mean energy of the middle 80% of its filled states, over all its element's atoms, and its marks are the means around their 10% and 90% points. Its count includes its share of the bonds, so a formally empty shell has one too.", "Energies are from the Fermi level, and states are counted down to −12 eV, or −17 for Sc 3d, Ga 4s, Ga 4p and Si 3p. A shell may have gaps between its marks, so its centre is a mean and needn't be a level. Weight in a distant band can pull a mark far out, and the centre too.", "Densities of states are of both spins, and are converged to about 5%, except beside narrow peaks and in dips. Those at the Fermi level are averaged over about 0.1 eV, so beside a steep edge they take in its tail.", "The rest of the states lies in shells that aren't named, such as most elements' outer s, or in no orbital, as between the atoms. Most metals' empty p shells aren't projected on, so their neighbours' counts and shares take in part of that weight.", "The d shell of Sc is wide enough to take in part of the neighbours' states, so its weight in the filled states and at the Fermi level can be too high."], "structure": {"cell": {"a": 6.565, "c": 4.072}, "sites": [["Sc", "3f", 0.421, 0, 0], ["Ru", "1a", 0, 0, 0], ["Ga", "3g", 0.7582, 0, 0.5], ["Si", "2d", "1/3", "2/3", 0.5]], "relaxed_in": "r²SCAN", "starting_structure": "a calculated one from the Alexandria database"}, "values": {"filled_shells": {"Sc 3d": {"electrons_per_atom": 1.9, "centre_eV": -2.18, "lower_mark_eV": -6.3, "upper_mark_eV": -0.5}, "Ru 4d": {"electrons_per_atom": 7.5, "centre_eV": -1.98, "lower_mark_eV": -4.0, "upper_mark_eV": -0.8}, "Ga 4s": {"electrons_per_atom": 1.0, "centre_eV": -7.16, "lower_mark_eV": -10.2, "upper_mark_eV": -2.6}, "Ga 4p": {"electrons_per_atom": 2.3, "centre_eV": -3.72, "lower_mark_eV": -8.6, "upper_mark_eV": -0.8}, "Si 3p": {"electrons_per_atom": 3.1, "centre_eV": -3.25, "lower_mark_eV": -7.0, "upper_mark_eV": -1.2}}, "states_at_the_fermi_level_per_eV_per_atom": 0.23, "mean_states_per_eV_per_atom_in_ranges_from_the_fermi_level": {"−1.5 to 0 eV": 0.52, "−0.3 to 0 eV": 0.28, "0 to 0.3 eV": 0.23, "0 to 1.5 eV": 0.47}, "shares_at_the_fermi_level_percent": {"Sc 3d": 52, "Ga 4p": 15, "Ru 4d": 13, "Si 3p": 9, "Ga 4s": 3, "the rest": 8}, "states_at_the_fermi_level_per_eV_per_atom_of_its_element": {"Sc 3d": 0.37, "Ru 4d": 0.27, "Ga 4s": 0.019, "Ga 4p": 0.11, "Si 3p": 0.099}}, "ground_state": {"method": "r²SCAN", "program": "our DFT code", "energy_above_hull_meV_per_atom": 36, "magnetic_order": "none"}, "notes_on_the_results": {"notes": ["Within 1.5 eV of the Fermi level the density of states, per eV and atom and averaged over about 0.1 eV, is highest (0.87) at −0.70 eV. It stays above half of that from −0.93 to −0.48 eV. Within 1.5 eV of the Fermi level it is lowest (0.22) at +0.10 eV."]}, "run_times": {"this_property": ["Our DFT code, r²SCAN single point with density of states (9 atoms, 324 k-points, 2,304-point k-mesh for the density of states): 32 s on 16 vCPUs (Intel Xeon)."]}}